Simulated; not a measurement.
{"film": "CoSi2", "face": "CoSi₂(111)", "precursor": "Co(Me-amd)2", "co_reactants": ["Si2Cl6", "H2"], "abbreviations": {"HMe-amd": "N,N'-dimethylacetamidine, C4H10N2", "Me-amd": "N,N'-dimethylacetamidinate, C4H9N2"}, "about": "A calculated cycle of thermal atomic layer deposition (ALD), in growth on one face of the film itself, so it says nothing of nucleation on another material. Its values are calculated, and use a measurement only where they say so. The precursor and the process may never have been tried, and volatility wasn't calculated. * marks an adsorbed species, (g) a gas and (s) a solid. Formulas show which atoms are joined, and no multiple bonds.", "caveat": "In rev-vdW-DF2's tests of this slab with Cl, CO and an adatom, a finer k-mesh than the energies' moved an energy of adsorption by up to 0.02 eV (1.6%), a wider cell (where the site was the same) by 0.01 eV (1.2%), and more held layers by 0.09 eV (7.5%), where the percentages are of those energies' mean size.", "series": ["Thermal ALD on CoSi₂(111) with Si2Cl6 and then H2, in which the metal's precursor changes", "Thermal ALD on CoSi₂(111) from Co(Me-amd)2, in which the co-reactant changes", "Thermal ALD from Co(Me-amd)2 and Si2Cl6 and then H2, in which the film or its face changes"], "conditions": "Co(Me-amd)2 at 10 Pa for 2 s, then Si2Cl6 at 100 Pa for 10 s, then H2 at 100 Pa for 10 s, each followed by 5 s in vacuum.", "method": {"slab": "The slab was cut from the crystal at rev-vdW-DF2's lattice (a = 5.349 Å), and is 10.7 Å thick, with its lowest 50% of atoms held and Si outermost. In rev-vdW-DF2 it had the lowest surface energy of 18 endings of 9 low-index faces that aren't polar, each in its smallest cell, at chemical potentials midway between those of the film's equilibria with its two neighbouring solids.", "dft": "Plane-wave PAW DFT in our DFT code. Each adsorbed fragment and each step was calculated alone on a slab about 11 to 14 Å wide. Learned potentials proposed poses and paths, and rev-vdW-DF2 gave the structures and the adsorbates' harmonic vibrations. r²SCAN+rVV10, optB88-vdW and RPBE are single points on those. optB88-vdW is close kin to rev-vdW-DF2, so their agreement shows little. RPBE has no dispersion, and can leave a molecule unbound on those structures, which acts as a false barrier to its landing, so its kinetics means little for bulky precursors.", "network": "The steps were listed by rule: the loss of each ligand, the scissions of small fragments, chosen transfers of H and of ligands, and the ways to volatile products. A step outside that list may be faster. A metal complex or silane that any of our cycles doses is taken only in the pose in which it lands, even where a step makes it on the face. Some have a form that is lower by 0.2 to about 2 eV, so such a step can be far too slow. A larger ligand breaks down only by the one or two routes that a rough search with the learned potential PET-MAD found easiest, and takes H in one order. That choice matters: for one Ru precursor, adding other cycles' carbon fragments cut the growth 7 to 600 times, and the precursor's own deposition thousands of times.", "rates": "Harmonic transition-state theory, on the adsorbates' own modes less a saddle's lowest, with those under 50 cm⁻¹ raised to that, and ideal gases with their full entropy. There's no tunnelling, and equivalent paths count once. Diffusion and a molecule's landing in its adsorbed state are assumed to have no barrier. An atom joins or leaves a solid, with no barrier, as a bare adatom. On a flat face a lone one usually lies well above the solid, so the last ligand may leave more easily at a real step or island. A metal atom can also do so with one of the face's O, as at a kink, and in a further run with one halogen. Either can give etching, which may or may not be real. Where DFT's layers of a compound film's own elements, or of Al or Zn, gather into islands, atoms also pass straight between those and the solids, which can speed etching as well as growth, though a step's values are a lone adatom's. Other atoms first have to leave theirs.", "simulation": "Our own mean-field rate equations, with 15 sites a nm² and nothing fitted to measurements, ran from the clean face for up to 100 cycles. Residues can go on building up for thousands, so even a growth that isn't marked as still changing may later fall, or stop. By-products never return, one with a metal, Si or B but no C or H leaves no faster than its vapour pressure in that functional allows (where it isn't also a reactant, and the calculated solids and 100 Pa of O2 can make it up; RPBE's is often many powers of ten above the others', and can give false etching), and the face keeps its structure. In a cycle, residues stay on top and block the face, and a solid that their chemical potentials favour is only noted. The precursor was also run by itself, on the steps that all its cycles on this face share, and once more with its metal's carbides, nitrides, oxides and phosphides free to grow and one atomic layer of the film within reach. Any carbon of its own can also become graphite, with no barrier, in a third such run, and in no other. In those three its own O, and its N except on a nitride, are crowded as its other fragments are. No other solid has a surface of its own, so the model can miss the growth of an oxide that ends a real window. The cycles ended sooner only where they repeated exactly, or were very slow to integrate. Any others are marked as still changing if their deposit varied by over 5% plus 0.005 atoms a nm² in the last 30, unless they swing. A swing's mean can depend on the time steps. The metal and each calculated compound of the film's two elements can grow, with no barrier to nucleation or to mixing, though a bare metal atom reaches a compound only through its pure solid, and one atomic layer of the earlier film can react in each cycle, or in the whole of a reactant's run by itself. Many windows rest on that depth. Si or B that nothing takes up stays adsorbed, so its dose limits itself by assumption. Bare foreign adatoms that are under 1e-20 a site name no solid, unless the face also holds islands of them, or bare carbon chains.", "crowding": "A fragment's binding weakens as in DFT's layers of it, or of one with the same two or more atoms other than H, and steeply beyond the densest, which a small cell can make too sharp for a large ligand. Any other, and NH3, is raised by the layer's spreading pressure times its van der Waals footprint, and if it's volatile by at most its binding. Any attraction in DFT's layers is left out, unless single atoms gather into islands. A gas with a calculated vapour pressure counts as volatile above 1e-4 Pa, a sharp switch that can itself start or stop the growth. Only this cycle's own layers lend their curves, so another cycle on this face may crowd the same fragment differently. A molecule that may lie on top of the layer takes almost no room, so one that evaporates slowly can pile up past a layer. A metal complex's saddle is raised as its reactants are, and any other by the mean of its two sides. There are no hydrogen bonds between unlike species, so NH3 and H2O are hindered too much. In 5678 of our rev-vdW-DF2 calculations of a fragment or a saddle in a layer of another, made after this rule was chosen, the mean rise was 0.52 eV, and 0.80 eV by this rule, whose mean error was 0.50 eV (77% of the rises' mean size). 40% of those layers were of O, CO, Cl or F, and 75% on pure metals. A full layer can jam, since a step's products need their whole size in it, which can give a false lack of growth. Growth can be very sensitive to those sizes: making one residue 7% smaller cut one cycle's a hundredfold, and giving fragments that differ only in H their own sizes, in place of one, moved some onsets by over 200 K, in several functionals alike. The model also assumes that H crowds only H, that bare metal atoms crowd only each other, that a co-reactant's own O, N, halogen, Si, B, Al or Zn species crowd only each other (but for O beside a halide or oxide precursor), and that all the rest crowd each other. In DFT's layers those groups do crowd each other. The assumption stands in for a real layer's defects and for reactions on top of it, so the groups' amounts can add up to more than a real face holds. One further run has a single group. Where a layer was calculated in two cells, and its lone fragment binds more strongly in the wider one than in the narrower, that gain counts as part of the crowding here, also for the fragments that take its curve, and so isn't in the printed steps."}, "checks_against_measurements": ["This model missed our pass mark against published processes (70% of each outcome right, and temperatures within 50 K, better than guessing their median and 75% in order). So did an earlier version, whose cases guided its changes. It ran at its own doses, on flat faces, and is fitted to no case, but wasn't built blind to any. Growth counted, self-limited or not, at any temperature that the paper tried, unless one foreign solid stayed favoured. The figures are rev-vdW-DF2's. Its new cases are too few for a pass. Of 6 processes that grew the metal, it grew it in 3, but all of those are just old cases with one more dose. In 6 that grew an oxide or a nitride, it grew no metal, but nothing else either. For 7 precursors, its temperatures of decomposition were a mean 219 K from the published ones (42% of the absolute temperature; +162 K with its sign), or 120 K (23%; +40 K) if their carbon can become graphite, against 85 K for guessing their median. Many of the published ones are only upper bounds, and one is disputed. On the old cases, which are no test of the changes, it grew the metal in 19 of the 24 that did (RPBE in 4, and rev-vdW-DF2 in 2 if every adsorbate crowds every other), and wrongly in 3 of the 11 that didn't. It was off by 78 K (16%; +58 K) in 18 lowest reported temperatures of growth, against 47 K for guessing, and by 267 K (50%; +255 K) in 8 of decomposition, or 126 K (24%; +37 K) with graphite, against 86 K. Temperatures outside 50 to 650 °C count as those ends, and without graphite 9 of the 15 precursors didn't decompose below 650 °C. Most of the processes that grew the metal burn the ligands of Ru, Rh or Ir, and none confirms the model's growth from a chloride, or of a silicide or an aluminide.", "Against the tabulated enthalpies of 26 whole reactions of 12 precursors (halides, carbonyls and RuO₄), for each molecule of precursor, the mean absolute error was 1.57 eV (47% of the mean size) in rev-vdW-DF2, 1.59 (47%) in r²SCAN+rVV10, 1.94 (57%) in optB88-vdW and 1.76 (52%) in RPBE. Every one was too far uphill in every method, so the methods' spread doesn't show this error. VASP repeated three of them in all but RPBE, and was a further 0.05 to 0.36 eV uphill (2% to 13% of the error). In rev-vdW-DF2, 93 differences between them of over 0.3 eV (5.1 on average) were 15% off, and 95% had the right sign. So rev-vdW-DF2 missed our pass mark (0.5 eV and 15%). For 3 that burn two precursors' ligands, the mean absolute error was 5.53 eV (8.9% of the mean size) in rev-vdW-DF2, 4.46 (7.1%) in r²SCAN+rVV10, 5.67 (9.1%) in optB88-vdW and 4.88 (7.8%) in RPBE. So rev-vdW-DF2 missed our pass mark (the same).", "Against 15 barriers of small molecules on Ru, Rh, Ir and NiAl, derived from measurements (three are those of functionals that match molecular beams, one of them RPBE), the mean absolute error was 0.41 eV (46% of the mean size) in rev-vdW-DF2, 0.50 (55%) in r²SCAN+rVV10, 0.35 (39%) in optB88-vdW and 0.16 (18%) in RPBE. On average rev-vdW-DF2 put the 7 from the gas 0.56 eV (77%) too low, the 5 splittings on the surface 0.29 eV (31%) too low and the 3 recombinations 0.28 eV (22%) too high. In rev-vdW-DF2, 29 differences between them of over 0.2 eV (0.87 on average) were 58% off, and 86% had the right sign. So rev-vdW-DF2 missed our pass mark (0.2 eV and 25%, with differences under 50% off and 85% right in sign). RPBE met it. Trends between faces are barely tested. No measured case had a halogen, a precursor or a large ligand, or was on Mo or a silicide.", "Against 9 binding energies of H, O and small molecules on Ru, Rh and Ir, derived from measurements, the mean absolute error was 0.33 eV (29% of the mean size) in rev-vdW-DF2, 0.49 (43%) in r²SCAN+rVV10, 0.33 (29%) in optB88-vdW and 0.29 (25%) in RPBE. In rev-vdW-DF2, all of them were too strong. RPBE's error is mostly that of NH₃ and two alkanes, which it binds too weakly or not at all. In rev-vdW-DF2, 7 differences between them of over 0.2 eV (0.61 on average) were 25% off, and 100% had the right sign. So rev-vdW-DF2 missed our pass mark (0.2 eV and 25%, with differences under 50% off and 85% right in sign). Trends between faces are barely tested. No measured case had a halogen, a precursor or a large ligand, or was on Mo or a compound."], "this_network": {"fragments": 76, "steps": {"with a saddle": 109, "with no saddle on their lowest proposed path": 4, "with an estimated top": 4, "dropped, since a fragment of theirs falls apart by itself": 1}, "layers": 18}, "how_steps_are_given": "Each functional's list is the reaction energy and the barrier (electronic, in eV), and log10 of the rate constant per second at 200, 300 and 400 °C. All are for the bare face, and count from reactants that lie apart, so crowding changes them. A rate is the constant times each reactant's coverage, and a landing's is for one site at its dose's pressure. The bonds and the prefactor are rev-vdW-DF2's, and the prefactor goes with the electronic barrier at 300 °C. The lists of fastest steps rank only scissions, chosen transfers and desorption, and not additions or most other reverse steps, which may be faster.", "cycle": {"simulation": "rev-vdW-DF2's at 250 °C", "outcome": "unlimited growth, off the film's composition, with solid C favoured", "its last cycle's balance for each Co atom, to two figures, without traces but with side reactions, which an endless supply of gas can make huge": "Co(Me-amd)2(g) → 0.055 Co2Si(s) + 0.89 Co(s) + 0.16 HMe-amd(g) + 0.72 CH3NCNCH3(g) + 1.5 C2H4(g) + 2.2 HCN(g) + 1.9 H2(g) + 0.17 HCl(g)", "route": "One closed route along that cycle's net flows, for one unit of Co. Others run beside it, so its net reaction needn't be the balance. On balance this route takes up no Si2Cl6 and H2.", "net": {"reaction": "Co(Me-amd)2(g) → Co(s) + 2 CH3NCNCH3(g) + C2H4(g) + H2(g)", "electronic energy, and free energy at 200, 300 and 400 °C with each gas at 1 bar, in eV": {"rev-vdW-DF2": [2.35, -0.13, -0.57, -1.02], "r²SCAN+rVV10": [2.77, 0.29, -0.16, -0.6], "optB88-vdW": [2.37, -0.11, -0.55, -1.0], "RPBE": [1.6, -0.88, -1.33, -1.77]}, "agreement": "The functionals agree on the sign at 300 °C, where they differ by up to 1.17 eV, or 179% of its mean size.", "by_other_methods": {"about": "Enthalpy at 298 K, partly from measurement. The gases and the solid's free atoms are in each method, in Gaussians, with rev-vdW-DF2's vibrations. The atoms condense by their elements' measured enthalpies of sublimation (CRC Handbook, 2000), and a compound forms from its elements in rev-vdW-DF2. It has no spin–orbit coupling, whose lowering of a heavy atom would put deposition further downhill. No rate or simulation uses it. Against the tabulated enthalpies of 12 reductions of gaseous halides and oxides by H₂, the mean absolute error was 0.46 eV (20% of the mean size) in ωB97M-V, 0.55 (23%) in ωB97M(2) and 0.35 (15%) in CCSD(T). So ωB97M-V missed our pass mark (0.5 eV and 15%). On the 26 reactions by which the slabs' methods were checked, the mean absolute error was 0.72 eV (21% of the mean size) in ωB97M-V, 0.85 (25%) in ωB97M(2) and 0.32 (9.4%) in CCSD(T). On the 3 that burn ligands, the mean absolute error was 1.68 eV (2.7% of the mean size) in ωB97M-V, 1.68 (2.7%) in ωB97M(2) and 0.32 (2.1%) in CCSD(T) (on the 1 that gave a value). No scored case had Rh or Ir. The double hybrid ωB97M(2) can break down on Ni and Co complexes: it gives 4.0 eV for Ni(CO)4 → Ni + 4 CO, over twice CCSD(T)'s 1.9. No scored case had Co.", "enthalpy_at_25_°C_eV": {"ωB97M-V": 2.41, "ωB97M(2)": 2.64}}}, "doses": [{"dose": "Co(Me-amd)2", "sum": "Co(s) + Co(Me-amd)2(g) + 2 CH3NCNCH3* → 2 Co(Me-amd)* + 2 CH3NCNCH3(g)", "steps": [{"step": "Co(Me-amd)2(g) → Co(Me-amd)2*", "rev-vdW-DF2": [-4.1, 0.0, 3.7, 3.7, 3.7], "r²SCAN+rVV10": [-4.21, 0.0, 3.7, 3.7, 3.7], "optB88-vdW": [-4.09, 0.0, 3.7, 3.7, 3.7], "RPBE": [-1.79, 0.0, 3.7, 3.7, 3.7]}, {"step": "Co(Me-amd)2* → Co(Me-amd)* + Me-amd*", "note": "Its lowest proposed path had no saddle. Any further barrier is the height of a pose on that path over the lowest one.", "rev-vdW-DF2": [-1.07, 0.06, 11.2, 11.4, 11.4], "r²SCAN+rVV10": [-1.19, 0.0, 12.0, 11.9, 11.9], "optB88-vdW": [-1.01, 0.1, 10.8, 11.0, 11.1], "RPBE": [-1.37, 0.08, 11.0, 11.2, 11.3], "log10_prefactor": 11.9}, {"step": "CH3NCNCH3* → CH3NCNCH3(g)", "times": "2", "rev-vdW-DF2": [2.44, 2.44, -6.4, -2.0, 1.0], "r²SCAN+rVV10": [2.82, 2.82, -10.4, -5.4, -1.8], "optB88-vdW": [2.39, 2.39, -5.9, -1.6, 1.4], "RPBE": [1.29, 1.29, 5.8, 8.1, 9.6], "log10_prefactor": 19.4}, {"step": "Co(s) → Co*", "reaction_energy_eV": {"rev-vdW-DF2": -0.24, "r²SCAN+rVV10": -0.29, "optB88-vdW": -0.21, "RPBE": -0.38}}, {"step": "Co* + Me-amd* → Co(Me-amd)*", "note": "Its lowest proposed path had no saddle. Any further barrier is the height of a pose on that path over the lowest one.", "rev-vdW-DF2": [-0.31, 0.67, 6.0, 7.3, 8.2], "r²SCAN+rVV10": [0.07, 0.89, 3.7, 5.4, 6.6], "optB88-vdW": [-0.38, 0.62, 6.5, 7.7, 8.6], "RPBE": [-0.54, 0.66, 6.1, 7.4, 8.3], "log10_prefactor": 13.2}]}, {"dose": "Si2Cl6", "sum": "2 Co(Me-amd)* → 2 Co(s) + 2 CH3NCNCH3* + C2H4(g) + H2(g)", "steps": [{"step": "Co(Me-amd)* → Co* + Me-amd*", "times": "2", "note": "Its lowest proposed path had no saddle. Any further barrier is the height of a pose on that path over the lowest one.", "rev-vdW-DF2": [0.31, 0.98, 2.3, 4.2, 5.5], "r²SCAN+rVV10": [-0.07, 0.82, 4.0, 5.5, 6.7], "optB88-vdW": [0.38, 1.0, 2.1, 4.0, 5.4], "RPBE": [0.54, -0.1, 2.2, 3.8], "log10_prefactor": 12.8}, {"step": "Me-amd* → CH3NC(CH2)NCH3* + H*", "times": "2", "rev-vdW-DF2": [0.24, 0.87, 4.7, 6.0, 6.9], "r²SCAN+rVV10": [0.18, 0.85, 4.9, 6.2, 7.1], "optB88-vdW": [0.26, 0.95, 3.8, 5.3, 6.3], "RPBE": [0.51, 1.18, 1.4, 3.2, 4.6], "bonds_at_the_saddle": "C–H 1.53 Å", "log10_prefactor": 13.6}, {"step": "CH3NC(CH2)NCH3* → CH3NCNCH3* + CH2*", "times": "2", "note": "Its lowest proposed path had no saddle. Any further barrier is the height of a pose on that path over the lowest one.", "rev-vdW-DF2": [0.06, 2.3, 4.5, 6.0], "r²SCAN+rVV10": [-0.07, 1.15, 2.9, 5.0, 6.4], "optB88-vdW": [0.13, 1.22, 2.2, 4.4, 5.9], "RPBE": [-0.19, 0.99, 4.6, 6.3, 7.6], "log10_prefactor": 15.1}, {"step": "2 CH2* → C2H4*", "rev-vdW-DF2": [0.01, 0.72, 4.9, 6.3, 7.2], "r²SCAN+rVV10": [0.01, 0.73, 4.8, 6.1, 7.1], "optB88-vdW": [0.08, 0.73, 4.7, 6.1, 7.1], "RPBE": [-0.03, 0.72, 4.8, 6.2, 7.2], "bonds_at_the_saddle": "C–C 2.18 Å", "log10_prefactor": 12.5}, {"step": "C2H4* → C2H4(g)", "rev-vdW-DF2": [0.76, 0.76, 9.4, 10.7, 11.6], "r²SCAN+rVV10": [1.09, 1.09, 5.9, 7.8, 9.1], "optB88-vdW": [0.63, 0.63, 10.8, 11.9, 12.6], "RPBE": [0.1, 0.1, 13.0, 13.1, 13.1], "log10_prefactor": 17.4}, {"step": "2 H* → H2*", "rev-vdW-DF2": [0.66, 1.22, 1.5, 3.9, 5.5], "r²SCAN+rVV10": [0.96, 1.37, -0.1, 2.6, 4.4], "optB88-vdW": [0.55, 1.17, 2.0, 4.3, 5.9], "RPBE": [0.55, 1.6, 3.9, 5.6], "bonds_at_the_saddle": "H–H 0.77 Å", "log10_prefactor": 14.6}, {"step": "H2* → H2(g)", "rev-vdW-DF2": [0.05, 0.05, 11.2, 11.2, 11.1], "r²SCAN+rVV10": [0.04, 0.04, 11.3, 11.3, 11.2], "optB88-vdW": [0.06, 0.06, 11.1, 11.1, 11.0], "RPBE": [-0.01, 0.0, 11.9, 11.7, 11.6], "log10_prefactor": 11.6}, {"step": "Co* → Co(s)", "times": "2", "reaction_energy_eV": {"rev-vdW-DF2": 0.24, "r²SCAN+rVV10": 0.29, "optB88-vdW": 0.21, "RPBE": 0.38}}]}]}, "competing_reactions": {"fastest_steps_of_each_reactant_and_ligand": {"Co(Me-amd)2*": [{"step": "Co(Me-amd)2* → Co(Me-amd)* + Me-amd*", "values": "as above"}, {"step": "Co(Me-amd)2* → Co(CH3NC(CH2)NCH3)(Me-amd)* + H*", "rev-vdW-DF2": [-0.29, 0.68, 6.9, 7.9, 8.5], "r²SCAN+rVV10": [-0.48, 0.56, 8.1, 8.9, 9.4], "optB88-vdW": [-0.22, 0.81, 5.5, 6.7, 7.5], "RPBE": [0.05, 1.05, 2.9, 4.6, 5.7], "bonds_at_the_saddle": "C–H 1.46 Å", "log10_prefactor": 13.8}, {"step": "Co(Me-amd)2* + H* → Co(Me-amd)* + HMe-amd*", "rev-vdW-DF2": [-0.71, 0.78, 5.5, 6.8, 7.8], "r²SCAN+rVV10": [-0.61, 0.87, 4.5, 6.1, 7.1], "optB88-vdW": [-0.7, 0.83, 5.0, 6.4, 7.5], "RPBE": [-1.32, 0.77, 5.6, 6.9, 7.9], "bonds_at_the_saddle": "Co–N 2.16 Å, N–H 1.38 Å", "log10_prefactor": 13.7}, {"step": "Co(Me-amd)2* → Co(Me-amd)2(g)", "rev-vdW-DF2": [4.1, 4.1, -19.4, -12.0, -6.9], "r²SCAN+rVV10": [4.21, 4.21, -20.6, -13.0, -7.7], "optB88-vdW": [4.09, 4.09, -19.3, -11.9, -6.8], "RPBE": [1.79, 1.79, 5.2, 8.3, 10.4], "log10_prefactor": 24.0}], "Si2Cl6*": [{"step": "Si2Cl6* → Si2Cl6(g)", "rev-vdW-DF2": [0.49, 0.49, 12.5, 13.1, 13.1], "r²SCAN+rVV10": [0.51, 0.51, 12.3, 13.0, 13.1], "optB88-vdW": [0.65, 0.65, 10.8, 11.8, 12.5], "RPBE": [-0.37, 0.0, 13.0, 13.1, 13.1], "log10_prefactor": 17.4}, {"step": "Si2Cl6* → SiCl2SiCl3* + Cl*", "rev-vdW-DF2": [-0.92, 0.85, 3.6, 5.2, 6.3], "r²SCAN+rVV10": [-1.08, 0.83, 3.7, 5.3, 6.3], "optB88-vdW": [-0.78, 0.93, 2.7, 4.4, 5.6], "RPBE": [-0.27, 1.33, -1.6, 0.9, 2.6], "bonds_at_the_saddle": "Si–Cl 2.25 Å", "log10_prefactor": 12.6}, {"step": "Si2Cl6* → 2 SiCl3*", "note": "Its top isn't a converged saddle, but is held where a learned potential's was.", "rev-vdW-DF2": [-1.73, -3.5, -0.6, 1.4], "r²SCAN+rVV10": [-1.92, 1.8, -5.9, -2.6, -0.3], "optB88-vdW": [-1.53, 1.61, -3.9, -1.0, 1.1], "RPBE": [-0.98, 2.08, -8.9, -5.0, -2.4], "log10_prefactor": 13.2}], "H2*": [{"step": "H2* → H2(g)", "values": "as above"}, {"step": "H2* → 2 H*", "rev-vdW-DF2": [-0.66, 0.56, 5.0, 6.0, 6.7], "r²SCAN+rVV10": [-0.96, 0.4, 6.6, 7.4, 7.9], "optB88-vdW": [-0.55, 0.62, 4.4, 5.5, 6.3], "RPBE": [-0.55, 0.66, 4.0, 5.1, 6.0], "bonds_at_the_saddle": "H–H 0.77 Å", "log10_prefactor": 10.9}], "Me-amd*": [{"step": "Me-amd* → CH3NC(CH2)NCH3* + H*", "values": "as above"}]}, "the_precursor_alone": {"about": "One dose and purge of the precursor on the clean face at 400 °C, in rev-vdW-DF2's simulation.", "gases_given_off_less_taken_up_per_nm2": {"CH3NCNCH3(g)": 110, "Co(Me-amd)2(g)": -100, "HMe-amd(g)": 90, "C2H4(g)": 56, "H2(g)": 14, "HCN(g)": 6.9, "CH3(g)": 0.45}, "left_on_each_nm2": {"Co*": 3.6}, "one_of_its_routes": "Co(Me-amd)2(g) → Co(s) + HMe-amd(g) + CH3NCNCH3(g) + 1/2 C2H4(g)", "steps": [{"step": "Co(Me-amd)2(g) → Co(Me-amd)2*", "values": "as above"}, {"step": "Co(Me-amd)2* → Co(Me-amd)* + Me-amd*", "values": "as above"}, {"step": "Me-amd* → CH3NC(CH2)NCH3* + H*", "values": "as above"}, {"step": "Co(Me-amd)* + H* → Co* + HMe-amd*", "note": "Its top isn't a converged saddle, but is held where a learned potential's was.", "rev-vdW-DF2": [0.67, 1.03, 0.8, 2.9, 4.4], "r²SCAN+rVV10": [0.51, 0.99, 1.2, 3.2, 4.7], "optB88-vdW": [0.69, 1.04, 0.6, 2.8, 4.3], "RPBE": [0.59, 0.97, 1.4, 3.4, 4.8], "log10_prefactor": 12.0}, {"step": "HMe-amd* → HMe-amd(g)", "rev-vdW-DF2": [1.53, 1.53, 2.5, 5.2, 7.0], "r²SCAN+rVV10": [1.74, 1.74, 0.3, 3.4, 5.5], "optB88-vdW": [1.56, 1.56, 2.2, 4.9, 6.8], "RPBE": [0.54, 0.54, 13.0, 13.1, 13.1], "log10_prefactor": 18.7}, {"step": "CH3NC(CH2)NCH3* → CH3NCNCH3* + CH2*", "values": "as above"}, {"step": "CH3NCNCH3* → CH3NCNCH3(g)", "values": "as above"}, {"step": "2 CH2* → C2H4*", "times": "1/2", "values": "as above"}, {"step": "C2H4* → C2H4(g)", "times": "1/2", "values": "as above"}, {"step": "Co* → Co(s)", "values": "as above"}]}, "by_thermodynamics": {"about": "Each reactant's most favourable overall reaction by itself or with the film, whatever its rate, among the calculated solids and this network's gases, by rev-vdW-DF2's free energy at 300 °C.", "Co(Me-amd)2": {"reaction": "12 CoSi2(s) + Co(Me-amd)2(g) → Si3N4(s) + 13 CoSi(s) + 8 SiC(s) + 9 H2(g)", "electronic energy, and free energy at 200, 300 and 400 °C with each gas at 1 bar, in eV": {"rev-vdW-DF2": [-10.96, -15.92, -16.57, -17.21], "r²SCAN+rVV10": [-11.09, -16.06, -16.7, -17.34], "optB88-vdW": [-11.5, -16.46, -17.11, -17.75], "RPBE": [-7.06, -12.03, -12.67, -13.31]}, "agreement": "The functionals agree on the sign at 300 °C, where they differ by up to 4.44 eV, or 28% of its mean size."}, "Si2Cl6": {"reaction": "Si2Cl6(g) → 1/2 Si(s) + 3/2 SiCl4(g)", "electronic energy, and free energy at 200, 300 and 400 °C with each gas at 1 bar, in eV": {"rev-vdW-DF2": [-0.11, -0.37, -0.41, -0.46], "r²SCAN+rVV10": [-0.16, -0.42, -0.46, -0.51], "optB88-vdW": [-0.07, -0.33, -0.38, -0.42], "RPBE": [-0.11, -0.38, -0.42, -0.47]}, "agreement": "The functionals agree on the sign at 300 °C, where they differ by up to 0.08 eV, or 19% of its mean size."}, "H2": "none"}, "decomposition_in_the_gas": {"method": "Single points in Gaussian bases in our DFT code, on PBE0-D3(BJ) structures, for the single steps that a search with the learned potential OrbMol-v2 found likeliest. Saddles have transition-state theory's rates, and bonds that break without one a ceiling, from rejoining at every collision. The rates are for 10 Pa of the vapour in 100 Pa of N2, and are forward ones alone, so less is lost where the products rejoin. Surfaces, chains and routes of several steps aren't counted, and can be far faster. Against 5 measured rates of silanes' and aluminium alkyls' eliminations at high pressure, the rates were off by a mean factor of 18.1 in ωB97M-V, 19.8 in PBE0-D3(BJ) and 86.0 in r²SCAN-D4. As free-energy barriers, in ωB97M-V, 8 differences between them of over 0.2 eV (0.68 on average) were 29% off, and 100% had the right sign. So ωB97M-V missed our pass mark (tenfold, with differences under 50% off and 85% right in sign). No transition metal's rate was checked, nor the slowing at low pressure. These rates aren't in the simulation.", "Co(Me-amd)2": {"fastest_at_400_°C": "Co(Me-amd)2 → CoH(Me-amd) + CH3NC(CH3)NCH2", "log10 of a ceiling on the calculated channels' forward rate per second at 200, 300 and 400 °C": {"ωB97M-V": [-8.4, -3.3, 0.2], "PBE0-D3(BJ)": [-9.8, -4.4, -0.7], "r²SCAN-D4": [-8.3, -3.6, -0.1], "ωB97M(2)": [-9.2, -4.0, -0.3]}}, "Si2Cl6": {"fastest_at_400_°C": "Si2Cl6 → SiCl4 + SiCl2", "log10 of the calculated channels' forward rate per second at 200, 300 and 400 °C": {"ωB97M-V": [-7.2, -3.5, -1.0], "PBE0-D3(BJ)": [-7.7, -3.9, -1.3], "r²SCAN-D4": [-7.7, -4.0, -1.3], "ωB97M(2)": [-8.3, -4.4, -1.7], "CCSD(T)": [-8.8, -4.8, -2.1]}}, "H2": {"fastest_at_400_°C": "H2 → 2 H", "log10 of a ceiling on the calculated channels' forward rate per second at 200, 300 and 400 °C": {"ωB97M-V": [-39.8, -31.6, -25.8], "PBE0-D3(BJ)": [-38.0, -30.1, -24.5], "r²SCAN-D4": [-39.4, -31.3, -25.6], "ωB97M(2)": [-39.8, -31.6, -25.8], "CCSD(T)": [-40.2, -31.9, -26.1]}}}}, "simulated_growth": {"about": "Simulated every 25 °C. Growth is the metal's atoms a nm² in the last cycle, and counts from 0.15. It's unlimited, as in chemical vapour deposition, if it's over 30 or if a dose of the precursor by itself still deposits over a quarter as much after 200 to 1,900 s of it, on the shared steps, which lack any traps or routes that this cycle's add. That deposit may then still be changing, by tenfold or more. What one reactant deposits otherwise is named at about that share, and etching is a net loss of the metal. Such rates assume an endless supply of gas. Self-limited growth needn't be saturated, since the cycle may clear the residues that stop a reactant by itself. A window is where growth is self-limited, the metal's share of the deposit is within 9 at.% of the film's, the precursor doesn't go on depositing with its residues, and no foreign solid is named. One is named only if it's favoured at the end of every dose (in unlimited growth, of the precursor's), among the elements and the incomplete set of compounds, nearly all binary, that were calculated. The face also has to hold over one atom a nm² of each of its foreign elements, even if only in whole ligands, so a solid may be favoured within a window too. Of several, the one that gains most for each of its atoms is named, though another may be more stable. Wherever growth passed those tests as self-limited, up to five cycles were also run with the precursor's dose 100 times as long, and likewise with that of any co-reactant with Al or Zn. The precursor's part of a deposit is its metal, and that co-reactant's is all the rest. Unless that part was then under 4.5 atoms a nm², or under 7.5 times the usual growth, whole runs followed with the dose 10 and 100 times as long, and one that swings gives its mean. A rise from one length to the next is steep if each usual dose's length adds over 0.15 atoms a nm², and over a quarter of the usual growth. Growth doesn't count as self-limited where that part passes 45 atoms a nm² (80 for the precursor on a metal, with a co-reactant of Si or B, or with one of Al or Zn where the precursor alone deposits under 0.15) with or after a steep rise, even if it then levels off. Where the hundredfold dose gave under 45, but over 13.5 and over 22.5 times the usual growth, a dose 1,000 times as long was run too, which counts only if its own rise is steep. All those runs start from the clean face, which a longer dose can poison sooner, so a rise can be missed. The amounts are given up to 400 °C, and not for the further runs. All four functionals put every checked deposition from a halide, a carbonyl or RuO4 too far uphill, by about half of its enthalpy's mean size, so a lack of growth, or etching, may be false even where they agree.", "doubt": "Any metal from the precursor by itself grows at this compound face's rates, though it would soon cover the face, so such growth may be false. As the precursor lands, a ligand already lets go of much of its hold on the metal, so its binding includes that, and its first barriers aren't those of the whole molecule. Whether a search finds such a form is partly chance, and can make similar precursors' binding differ by over 2 eV. The precursor's carbon has no sink in the model's main runs, so any that stays shuts the face, and limits the growth by assumption. A lack of deposition by the precursor alone, or a window's upper end, is therefore no sign that it's stable. In the other limit, if its carbon can also become graphite with no barrier, which may be too easy, the precursor alone first goes on depositing at 250 °C in rev-vdW-DF2. Only bare C atoms and chains become graphite, so any other fragments can jam the face, and delay that by over 100 K. Each functional takes free Co(Me-amd)2 at its own lowest spin, with 1 unpaired electron in rev-vdW-DF2, but 3 in r²SCAN+rVV10. On the face they all began from rev-vdW-DF2's spin, so one that favours another may bind it too weakly, by up to several tenths of an eV.", "rev-vdW-DF2": {"outcomes": {"50 to 150 °C": "no growth of CoSi2", "175 to 225 °C": "no growth of CoSi2, with solid C favoured", "250 to 650 °C": "unlimited growth, off the film's composition, with solid C favoured"}, "°C": [100, 150, 200, 250, 300, 350, 400], "Co in a cycle": [0, 0.048, 0.02, 0.55, 2.5, 12, 87], "Si in a cycle": [0, 0, 0, 0.03, 0.093, 0.18, 0.27], "Co from the precursor alone, with no sink for its carbon": [0, 0, 0.029, 0.15, 2.5, 12, 87], "Co from the precursor alone, if its residues can form solids, and its carbon graphite, with no barrier": [0, 0, 0.029, 0.15, 2.5, 12, 87], "still_changing_in_the_last_cycle": "100 and 200 °C", "earlier_cycles_that_did_grow_where_the_last_doesn't,_if_ten_or_more": {"50 °C": 12, "200 °C": 17, "225 °C": 10}, "C left in broken ligands by its first dose": [17, 13, 15, 17, 0.25, 0.011, 0.017], "at_225_°C_where_the_cycles_give_no_growth": {"left_on_each_nm2": {"Co*": 3.4, "Co(Me-amd)*": 3.0, "SiN(C(CH3)(NCH3))(CH3)*": 0.91, "CH3NCNCH3*": 0.097}, "most_limiting_step": "CH3NC(CH2)NCH3* → CH3NCNCH3* + CH2*, in the dose and purge of Si2Cl6. Made ten times faster both ways, it raises the growth a few cycles later from 0.082 to 0.27, the most of 20 tried that pile up no residue. Over the last 20 of 200 more cycles the mean growth is 0.28 with that haste, and 0.085 without."}}, "r²SCAN+rVV10": {"outcomes": {"50 to 125 °C": "no growth of CoSi2", "150 °C": "self-limited growth, off the film's composition", "175 to 650 °C": "unlimited growth, off the film's composition, with solid C favoured"}, "°C": [100, 150, 200, 250, 300, 350, 400], "Co in a cycle": [0.018, 0.49, 2.3, 9.8, 98, 750, 4600], "Si in a cycle": [0, 0, 0, 0, 0.1, 0.33, 0.52], "Co from the precursor alone, with no sink for its carbon": [0, 0.029, 2.1, 9.8, 98, 750, 4600], "Co from the precursor alone, if its residues can form solids, and its carbon graphite, with no barrier": [0, 0.029, 2.1, 9.8, 98, 750, 4600], "still_changing_in_the_last_cycle": "125 °C", "C left in broken ligands by its first dose": [18, 14, 22, 21, 13, 8.4, 2.2], "at_125_°C_where_the_cycles_give_no_growth": {"left_on_each_nm2": {"H*": 5.3, "SiN(C(CH3)(NCH3))(CH3)*": 3.2, "Co(Me-amd)*": 3.1, "Co*": 2.3}, "most_limiting_step": "Co(Me-amd)* + H* → Co* + HMe-amd*, in the dose and purge of Co(Me-amd)2. Its barrier on the bare face is 0.99 eV. Made ten times faster both ways, it raises the growth a few cycles later from 0.1 to 0.82, the most of 4 tried that pile up no residue. Over the last 20 of 200 more cycles the mean growth is 0.82 with that haste, and 0.1 without. It makes a bare adatom, which real growth may not need."}}, "optB88-vdW": {"outcomes": {"50 to 125 °C": "no growth of CoSi2", "150 to 225 °C": "no growth of CoSi2, with solid C favoured", "250 to 275 °C": "self-limited growth, off the film's composition, with solid C favoured", "300 to 650 °C": "unlimited growth, off the film's composition, with solid C favoured"}, "°C": [100, 150, 200, 250, 300, 350, 400], "Co in a cycle": [0, 0.015, 0.031, 0.17, 1.9, 4.3, 23], "Si in a cycle": [0, 0, 0, 0.053, 0.22, 0.41, 0.55], "Co from the precursor alone, with no sink for its carbon": [0, 0, 0.01, 0.029, 1.1, 4.2, 23], "Co from the precursor alone, if its residues can form solids, and its carbon graphite, with no barrier": [0, 0, 0.01, 0.029, 1.1, 4.2, 23], "atoms a nm² in a cycle with longer doses of Co(Me-amd)2": {"275 °C": {"times as long": [1, 10, 100], "Co": [1.0, 1.8, 9.4], "Si": [0.12, 0.12, 0.12]}}, "still_changing_in_the_last_cycle": "125 °C", "earlier_cycles_that_did_grow_where_the_last_doesn't,_if_ten_or_more": {"225 °C": 44}, "C left in broken ligands by its first dose": [14, 14, 15, 14, 1.4, 0.0091, 0.017], "at_225_°C_where_the_cycles_give_no_growth": {"left_on_each_nm2": {"Co(Me-amd)*": 3.0, "Co*": 2.2, "Cl*": 1.2, "CoCl*": 0.5}, "most_limiting_step": "Si2Cl6* → SiCl2SiCl3* + Cl*, in the dose and purge of Si2Cl6. Its barrier on the bare face is 0.93 eV. Made ten times faster both ways, it raises the growth a few cycles later from 0.082 to 0.25, the most of 15 tried that pile up no residue. Over the last 20 of 200 more cycles the mean growth is 0.22 with that haste, and 0.081 without."}}, "RPBE": {"outcomes": {"50 to 75 °C": "no growth of CoSi2", "100 to 175 °C": "no growth of CoSi2, with solid C favoured", "200 to 225 °C": "self-limited growth, off the film's composition, with solid C favoured", "250 to 475 °C": "self-limited growth, off the film's composition", "500 to 625 °C": "self-limited growth, off the film's composition; the precursor by itself deposits more if its residues can form Co3C (which is unstable to its elements at 300 °C, and so stands for an impure film)", "650 °C": "unlimited growth, off the film's composition, with solid C favoured; the precursor by itself deposits more if its residues can form Co3C (which is unstable to its elements at 300 °C, and so stands for an impure film)"}, "°C": [100, 150, 200, 250, 300, 350, 400], "Co in a cycle": [0.0096, 0.019, 0.33, 1.6, 1.6, 1.6, 1.6], "Si in a cycle": [0, 0, 0, 0, 0, 0, 0], "Co from the precursor alone, with no sink for its carbon": [0, 0, 0, 0, 0, 0, 0.013], "Co from the precursor alone, if its residues can form solids, and its carbon graphite, with no barrier": [0, 0, 0, 0, 0, 0, 0.019], "still_changing_in_the_last_cycle": "150 °C", "earlier_cycles_that_did_grow_where_the_last_doesn't,_if_ten_or_more": {"175 °C": 23}, "C left in broken ligands by its first dose": [12, 12, 13, 12, 12, 0.32, 0], "at_175_°C_where_the_cycles_give_no_growth": {"left_on_each_nm2": {"Co*": 3.9, "SiN(C(CH3)(NCH3))(CH3)*": 3.2, "Co(Me-amd)*": 3.0, "H*": 0.089}, "most_limiting_step": "Co(Me-amd)* + H* → Co* + HMe-amd*, in the dose and purge of H2. Its barrier on the bare face is 0.97 eV. Made ten times faster both ways, it raises the growth a few cycles later from 0.1 to 0.21, the most of 5 tried that pile up no residue. Over the last 20 of 200 more cycles the mean growth is 0.21 with that haste, and 0.1 without. It makes a bare adatom, which real growth may not need."}}, "rev-vdW-DF2, if every adsorbate crowds every other": {"50 to 100 °C": "no growth of CoSi2", "125 to 250 °C": "no growth of CoSi2, with solid C favoured", "275 °C": "self-limited growth, off the film's composition, with solid C favoured", "300 to 650 °C": "unlimited growth, off the film's composition, with solid C favoured"}, "rev-vdW-DF2, if a metal atom can join or leave the film with one halogen, as at a kink": {"50 to 150 °C": "no growth of CoSi2", "175 to 225 °C": "no growth of CoSi2, with solid C favoured", "250 to 650 °C": "unlimited growth, off the film's composition, with solid C favoured"}}, "one_simulated_cycle": {"about": "Cycle 100 of rev-vdW-DF2's simulation at 250 °C, on each nm². Only the largest amounts are given.", "doses": [{"dose": "Co(Me-amd)2", "gases_given_off_less_taken_up": {"Co(Me-amd)2(g)": -0.55, "CH3NCNCH3(g)": 0.37, "C2H4(g)": 0.14, "H2(g)": 0.11, "HMe-amd(g)": 0.089, "HCN(g)": 0.076}, "left_after_its_purge": {"Co*": 3.5, "Co(Me-amd)*": 2.9, "CoCl*": 0.3, "CH3NCNCH3*": 0.13, "Cl*": 0.062}, "change_in_solids": {"Co(s)": -0.22}}, {"dose": "Si2Cl6", "gases_given_off_less_taken_up": {"HCN(g)": 0.76, "H2(g)": 0.65, "C2H4(g)": 0.47, "Si2Cl6(g)": -0.015, "CH3NCNCH3(g)": 0.013, "HCl(g)": 0.0066}, "left_after_its_purge": {"Co*": 3.5, "Co(Me-amd)*": 2.4, "CoCl*": 0.37, "CH3NCNCH3*": 0.29, "Cl*": 0.079}, "change_in_solids": {"Co(s)": 0.42, "Co2Si(s)": 0.03}}, {"dose": "H2", "gases_given_off_less_taken_up": {"HCN(g)": 0.38, "H2(g)": 0.26, "C2H4(g)": 0.2, "HCl(g)": 0.083, "CH3NCNCH3(g)": 0.011}, "left_after_its_purge": {"Co*": 3.5, "Co(Me-amd)*": 2.1, "CH3NCNCH3*": 0.3, "CoCl*": 0.3, "Cl*": 0.063}, "change_in_solids": {"Co(s)": 0.28}}]}, "simulated_window_up_to_400_°C": {"rev-vdW-DF2": "none", "r²SCAN+rVV10": "none", "optB88-vdW": "none", "RPBE": "none", "agreement": "No functional has one.", "rev-vdW-DF2, if every adsorbate crowds every other": "none", "rev-vdW-DF2, if a metal atom can join or leave the film with one halogen, as at a kink": "none", "self-limited growth, without the window's other conditions": {"rev-vdW-DF2": "none", "r²SCAN+rVV10": "150 °C", "optB88-vdW": "250 to 275 °C", "RPBE": "200 to 400 °C"}}}